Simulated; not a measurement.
{"formula": "In2TaBr8", "space_group": "P-1", "property": "magnetic ground state among collinear orders", "method": {"name": "r²SCAN+rVV10", "program": "dft", "known_error": "On insulators without a U in our tests, it told rightly whether a magnet has a net moment or is an antiferromagnet in 124 of 135, missed measured ordered moments by 0.4 μB on average, and gave an order to 9 of 22 that really have none. Its competing phases and elements may have used any of our builds. Put on one zero, their energies agreed within 0.13 meV per atom in nine of ten, but about one magnetic run in fifty ended in another state."}, "notes": ["The moments are spins alone, and a site's is that within a sphere whose radius is about 0.4 of its atom's shortest bond. That holds only a third to three quarters of a 4d or 5d ion's spin.", "The values with spin–orbit coupling rest on a further run, with no atom moved and the spins started along c. All the others leave it out.", "Without a U, the gap in r²SCAN+rVV10 of a compound with moments on an open d shell can be several times too narrow.", "The magnetic orders were compared without spin–orbit coupling, which is strong on Ta, and can change which is lowest."], "caution": "Some of these results are doubtful; see the notes after them.", "structure": {"cell": {"a": 5.946, "b": 7.684, "c": 8.353, "alpha": 102.84, "beta": 106.97, "gamma": 86.89}, "sites": [["In", "2i", 0.1661, 0.4102, 0.416], ["Ta", "1a", 0, 0, 0], ["Br", "2i", 0.2043, 0.7164, 0.8897], ["Br", "2i", 0.3321, 0.0885, 0.2862], ["Br", "2i", 0.1898, 0.1763, 0.8577], ["Br", "2i", 0.4218, 0.5985, 0.306]], "relaxed_in": "r²SCAN+rVV10", "starting_structure": "a calculated one from the Alexandria database"}, "values": {"magnetic_order": "antiferromagnetic", "kind_of_order_is_decided_in_this_method": true, "net_moment_μB_per_formula_unit": 0.0, "site_moments_μB": {"Ta": [0.42, -0.42]}, "with_spin_orbit": {"sizes_of_spin_moments_μB": {"Ta": 0.41}}, "without_it_on_the_same_k_points": {"sizes_of_spin_moments_μB": {"Ta": 0.42}}, "list_of_orders": [{"order": "the ground state's order (spins opposed in none of the Ta–Ta pairs at 5.95 Å, all at 7.68 Å and none at 8.35 Å)", "energy_meV_per_magnetic_atom": -75}, {"order": "spins opposed in none of the Ta–Ta pairs at 5.95 Å, none at 7.68 Å and all at 8.35 Å", "energy_meV_per_magnetic_atom": -75}, {"order": "parallel spins", "energy_meV_per_magnetic_atom": 0}, {"order": "spins opposed in none of the Ta–Ta pairs at 5.95 Å, all at 7.68 Å and all at 8.35 Å", "energy_meV_per_magnetic_atom": 0.3}, {"order": "spins opposed in all of the Ta–Ta pairs at 5.95 Å, none at 7.68 Å and none at 8.35 Å (0.2 μB on Ta)", "energy_meV_per_magnetic_atom": 24}]}, "ground_state": {"method": "r²SCAN+rVV10", "program": "dft", "energy_above_hull_meV_per_atom": 80}, "notes_on_the_results": {"notes": ["By their coarse meshes of k-points, the list's energies can be several meV off.", "The crystal's relaxation moved far from the starting structure.", "Spins are parallel out to 5.95 Å, and opposed in all of the Ta–Ta pairs at 7.68 Å and in none at 8.35 Å. The spins form alternating (010) layers, 7.5 Å apart.", "This is the lowest state found from 15 collinear starts. The list's distances and energies, per Ta, are from rougher runs with fewer k-points, on one structure close to the final one. With the two compared states relaxed and with the full k-points, this state lies 66 meV per Ta below parallel spins. In the list, the states at 0 and +24 are metals."]}}